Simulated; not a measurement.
{"formula": "La4Ni3O10", "space_group": "I4/mmm", "property": "core-level binding energy in X-ray photoemission", "of": {"line": "O 1s"}, "method": {"name": "r²SCAN+U (U = 2.4 eV on Ni) without the valence electrons' spin–orbit coupling, with a core electron lifted to the Fermi level on one atom in a supercell of 136 atoms, and the valence electrons relaxed (ΔSCF)", "program": "dft", "known_error": "We have set no line with a U against a measurement. Without one, r²SCAN's own energies in crystals with a gap were usually too high, by up to 1.3 eV for a 1s line and 3.8 for others."}, "notes": ["The spins were started in the crystal's ferromagnetic order.", "The sites of O are numbered as the structure lists them, and a value without a site is the mean over its atoms.", "The energies are the calculation's own, with no measured line to set their scale. In the supercell, the DFT code's search for a lower state of the electrons was off. Satellites, vibrations and surfaces are left out.", "The remaining notes are on the crystal's structure and ground state.", "A measured crystal that otherwise matches it is reported with a distortion to a lower symmetry, which the calculated one lacks.", "A real form can lie above another if it is made at high pressure or temperature. DFT can also misrank two forms, as r²SCAN puts rutile above anatase, and hcp Co above bcc.", "r²SCAN+U can choose the wrong magnetic order, or give one to a crystal that really has none."], "caution": "Some of these results are doubtful; see the notes after them.", "values": {"binding_energy_from_the_fermi_level_eV": 528.41, "binding_energy_from_the_fermi_level_by_site_eV": {"O1": 528.36, "O2": 528.12, "O3": 528.57, "O4": 528.5}, "counted_from": "the Fermi level"}, "structure": {"cell": {"a": 3.846, "c": 27.94}, "sites": [["La", "4e", 0, 0, 0.3017], ["La", "4e", 0, 0, 0.433], ["Ni", "2a", 0, 0, 0], ["Ni", "4e", 0, 0, 0.1397], ["O", "4c", 0, 0.5, 0], ["O", "4e", 0, 0, 0.0682], ["O", "4e", 0, 0, 0.2165], ["O", "8g", 0, 0.5, 0.1392]], "relaxed_in": "r²SCAN+U (U = 2.4 eV on Ni)", "starting_structure": "a calculated one from the Materials Project"}, "ground_state": {"method": "r²SCAN+U", "program": "dft", "energy_above_hull_meV_per_atom": 12, "magnetic_order": "ferromagnetic", "kind_of_order_is_decided_in_this_method": false}, "notes_on_the_results": {"notes": ["A magnetic oxide or halide that has no gap here may be a false metal, whose orbitals can rearrange throughout the supercell once the hole lowers the symmetry, and so make the hole too cheap. A cell of 68 atoms gives the same cost within 0.1 eV, which shows no sign of such a rearrangement. It doesn't tell whether the real crystal has a gap.", "The remaining notes are on the crystal's structure and ground state.", "The crystal lies 12 meV per atom above another structure of this formula, a measured one (COD 1521522) in space group Cmce.", "The magnetic order is undecided, since the lowest states are too close to rank with confidence.", "The Ni ions lie on a symmetry axis and, by a rough count from the net moment, may have their d level partly filled, and no run started from a Jahn–Teller distortion that alternates from ion to ion. So r²SCAN+U could have missed a gap that needs such a distortion, or an order of the orbitals or charges.", "The crystal comes out as a metal with its U, which suits insulators: a U favours moments, and an order of charges or orbitals that would open a gap can be missed."]}, "run_times": {"this_property": ["r²SCAN+U single point, 2 runs (17 atoms, spin-polarised): 24 s (120 k-points) and 25 s (200 k-points) on 4 vCPUs (AMD EPYC).", "r²SCAN+U ΔSCF core-level binding energy from a ground state and a core-hole run, 2 runs (136 atoms, 25 k-points, spin-polarised): 12 to 23 min each on 32 vCPUs (AMD EPYC).", "r²SCAN+U ΔSCF core-level binding energy from a ground state and a core-hole run, 6 runs (spin-polarised): from 4.6 min (68 atoms, 30 k-points) to 44 min (136 atoms, 25 k-points) on 16 vCPUs (AMD EPYC), summing to 1.8 h.", "r²SCAN single point (17 atoms, 200 k-points, spin-polarised): 40 s on 4 vCPUs (AMD EPYC).", "r²SCAN ΔSCF core-level binding energy from a ground state and a core-hole run, 4 runs (136 atoms, 25 k-points, spin-polarised): 24 to 42 min each on 16 vCPUs, summing to 2.0 h.", "Together these used 79 vCPU-hours."]}}